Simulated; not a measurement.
{"formula": "C4H8Cl2CoO2", "space_group": "C2/c", "property": "Bader charges", "method": {"name": "r²SCAN+rVV10, with Bader's analysis of the density", "program": "our DFT code", "known_error": "In our tests on over 100 crystals, our DFT code's and VASP's mean charges of an element differed by 0.01 e in the median, and by about 0.3 e at most, in perchlorates, where our DFT code's match a calculation with all the electrons."}, "notes": ["A Bader charge is not an oxidation state: in a salt it's usually smaller, and in an alloy it also counts how the atoms share the space.", "Our own script averages the atoms' charges, and gives any maximum of the density on a bond between two like atoms of a non-metal or metalloid to those atoms.", "The remaining notes are on the crystal's structure and ground state.", "Without a U, the gap in r²SCAN+rVV10 of a compound with moments on an open d shell can be several times too narrow.", "r²SCAN+rVV10 can choose the wrong magnetic order, or give one to a crystal that really has none."], "caution": "The crystal's structure or ground state is in some doubt; see the notes after the results.", "values": {"mean_charges_e": {"Co": 1.3, "H": 0.07, "C": 0.44, "O": -1.12, "Cl": -0.68}, "mean_basin_volumes_Å3": {"Co": 10.1, "H": 6.2, "C": 7.4, "O": 10.6, "Cl": 29.6}}, "structure": {"cell": {"a": 8.14, "b": 13.801, "c": 6.37, "beta": 103.77}, "sites": [["Co", "4e", 0, 0.0543, 0.25], ["H", "8f", 0.0495, 0.2467, 0.0378], ["H", "8f", 0.1128, 0.2165, 0.695], ["H", "8f", 0.1267, 0.3922, 0.6164], ["H", "8f", 0.1461, 0.3663, 0.3495], ["C", "8f", 0.0866, 0.2425, 0.5282], ["C", "8f", 0.1697, 0.3389, 0.5154], ["O", "8f", 0.1504, 0.1712, 0.4025], ["Cl", "8f", 0.1772, 0.0589, 0.9861]], "relaxed_in": "r²SCAN+rVV10", "starting_structure": "a measured one from the Crystallography Open Database"}, "ground_state": {"method": "r²SCAN+rVV10", "program": "our DFT code", "energy_above_hull_meV_per_atom": 171, "magnetic_order": "ferromagnetic", "kind_of_order_is_decided_in_this_method": false}, "notes_on_the_results": {"notes": ["The basins leave out 2% of the cell, where the density is under 0.001 electrons per bohr³.", "The remaining notes are on the crystal's structure and ground state.", "The magnetic order is undecided, since the lowest states are too close to rank with confidence."]}, "run_times": {"this_property": ["Our DFT code, r²SCAN+rVV10 single point with Bader charges (34 atoms, 160 k-points, spin-polarised): 59 s on 16 vCPUs (Intel Xeon)."]}}